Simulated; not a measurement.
{"formula": "Sr2GaGeN", "space_group": "P2_1/m", "property": "effective masses", "method": {"name": "r²SCAN without spin–orbit coupling or phonons, as the bare bands' conductivity masses, averaged over each edge's carriers at 300 K", "program": "The DFT code and BoltzTraP2 26.3.1"}, "notes": ["A carrier's mass is the harmonic mean over directions.", "The distance to the next band is the least at one k-point, among the states within 0.1 eV of the edge.", "Coordinates of k are in the reciprocal axes of the conventional cell."], "caution": "Some of these results are doubtful; see the notes after them.", "structure": {"cell": {"a": 6.914, "b": 4.065, "c": 8.769, "beta": 108.61}, "sites": [["Sr", "2e", 0.1871, 0.25, 0.3778], ["Sr", "2e", 0.2017, 0.25, 0.9662], ["Ga", "2e", 0.5351, 0.25, 0.7531], ["Ge", "2e", 0.6748, 0.25, 0.2986], ["N", "2e", 0.8223, 0.25, 0.8292]], "relaxed_in": "r²SCAN", "starting_structure": "a calculated one from the Materials Project"}, "values": {"electron_mass_mₑ": 0.56, "electron_masses_by_direction_mₑ": {"along b": 0.36, "at 29° from the normal to the ab plane": 0.47, "at 29° from a": 2.4}, "electron_density_of_states_mass_mₑ": 1.5, "effective_density_of_conduction_states_at_300_K_per_cm3": 4.8e+19, "conduction_bottom_at": "near k = (0.5, 0.48, −0.5)", "distance_to_the_next_conduction_band_eV": 0.0, "hole_mass_mₑ": 0.22, "hole_masses_by_direction_mₑ": {"along b": 0.082, "at 5° from c": 1.0, "at 5° from the normal to the bc plane": 2.6}, "hole_density_of_states_mass_mₑ": 0.56, "effective_density_of_valence_states_at_300_K_per_cm3": 1e+19, "valence_top_at": "Γ", "distance_to_the_next_valence_band_eV": 0.52}, "ground_state": {"method": "r²SCAN", "program": "dft", "energy_above_hull_meV_per_atom": 0, "magnetic_order": "none"}, "notes_on_the_results": {"notes": ["The gap of these bands, 0.22 eV, is well under HSE06's with spin–orbit coupling, 0.50, so a light band's mass is probably too light.", "The remaining notes are on the crystal's structure and ground state.", "In r²SCAN, a gap as narrow as this crystal's is often half the real one, or less."], "on_the_method": {"known_error": "These bands' gap is far from HSE06's, which our tests don't cover, and a light band's mass can then be off by a factor of two or more."}}, "run_times": {"this_property": ["r²SCAN single point with band energies, 2 runs (10 atoms, 96 k-points): 8 s (bands at 1 k-point) and 14 s (bands at 63 k-points) on 4 vCPUs (AMD EPYC).", "r²SCAN single point with band energies, 5 runs (10 atoms, 96 k-points): from 12 s (bands at 252 k-points) to 15 s (bands at 254 k-points) on 16 vCPUs, summing to 68 s.", "BoltzTraP2, band interpolation and Boltzmann transport (10 atoms, 4 bands, 714 irreducible k-points): 31 s on 4 vCPUs (Intel Xeon).", "Together these used 22 vCPU-minutes."]}}